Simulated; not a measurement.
{"series": "Permittivity and gap: anatase TiO₂ with n times 1 B for Ti and 1 Ta for Ti, in the lowest arrangement found, stress-free", "what_changes": "the share", "about": "These values are gathered from the members' own records, and the series may have further members that aren't given here. A pair of members is compared in the methods that have both. The methods disagree on it if two put it in opposite orders, each by more than any stated margin, and it's otherwise too close to tell if one is within that margin. Signs are counted likewise. A percentage is null where the mean size is within the margin. Agreement between methods doesn't show that they're right.", "quantities": [{"quantity": "1000 over the mean static permittivity", "methods_and_checks": [{"for": ["n = 0"], "about": "DFT in VASP at 0 K, in small ordered cells, from structures that the learned potential PET-MAD proposed. Each functional has its own relaxations. A ferroelectric cell's permittivity is that of one frozen domain. So a dopant or strain that makes it more polar can lower it here, and yet raise it at room temperature, by bringing the Curie point nearer. No such permittivity has a check against measurements. Of the checks against measurements that bear on such cells, r²SCAN+rVV10 passed 1 and missed 2, as the members' records say."}, {"for": ["n = 1 in 16 formula units, Ti₁₄BTaO₃₂", "n = 1 in 8 formula units, Ti₆BTaO₁₆"], "about": "DFT in VASP at 0 K, in small ordered cells, from structures that the learned potential PET-MAD proposed. Each functional has its own relaxations. A ferroelectric cell's permittivity is that of one frozen domain. So a dopant or strain that makes it more polar can lower it here, and yet raise it at room temperature, by bringing the Curie point nearer. No such permittivity has a check against measurements. Of the checks against measurements that bear on such cells, r²SCAN+rVV10 passed 1 and missed 3, as the members' records say. It missed the check of changes with doping and alloying. A doped cell is one arrangement in one shape of cell, either of which can decide the sign of a change."}], "members": [{"member": "n = 0", "r²SCAN+rVV10": 21.0, "PBEsol": 19.3, "LDA": 22.4}, {"member": "n = 1 in 16 formula units, Ti₁₄BTaO₃₂", "note": "By formal charges, its ions' shifts give a polarisation in µC/cm² of 11 in r²SCAN+rVV10, 11 in PBEsol and 11.3 in the LDA. Its own record lists a doubt.", "r²SCAN+rVV10": 23.5, "PBEsol": 21.5, "LDA": 25.2}, {"member": "n = 1 in 8 formula units, Ti₆BTaO₁₆", "note": "By formal charges, its ions' shifts give a polarisation in µC/cm² of 21.3 in r²SCAN+rVV10, 21.1 in PBEsol and 21.8 in the LDA. Its own record lists a doubt.", "r²SCAN+rVV10": 27.9, "PBEsol": 25.1, "LDA": 29.4}], "agreement": {"margin": 0.4, "all methods": {"on_each_member's_sign": {"agree": 3, "disagree": 0}, "on_each_pair's_order": {"agree": 3, "disagree": 0}}, "PBEsol against r²SCAN+rVV10": {"on_each_member's_sign": {"agree": 3, "disagree": 0}, "on_each_pair's_order": {"agree": 3, "disagree": 0}, "mean_difference": -2.17, "mean_absolute_difference_as_percent_of_the_mean_size": 9.0, "mean_absolute_difference_in_changes_between_members_as_percent_of_their_mean_size": 15.9}, "LDA against r²SCAN+rVV10": {"on_each_member's_sign": {"agree": 3, "disagree": 0}, "on_each_pair's_order": {"agree": 3, "disagree": 0}, "mean_difference": 1.53, "mean_absolute_difference_as_percent_of_the_mean_size": 6.4, "mean_absolute_difference_in_changes_between_members_as_percent_of_their_mean_size": 4.3}}}, {"quantity": "the permittivity between fields of ±1 MV/cm along the most polarisable axis", "methods_and_checks": [{"for": ["n = 0"], "about": "DFT in VASP at 0 K, in small ordered cells, from structures that the learned potential PET-MAD proposed. Each functional has its own relaxations. Of the checks against measurements that bear on such cells, r²SCAN+rVV10 passed none and missed 1, as the members' records say."}, {"for": ["n = 1 in 16 formula units, Ti₁₄BTaO₃₂", "n = 1 in 8 formula units, Ti₆BTaO₁₆"], "about": "DFT in VASP at 0 K, in small ordered cells, from structures that the learned potential PET-MAD proposed. Each functional has its own relaxations. Of the checks against measurements that bear on such cells, r²SCAN+rVV10 passed none and missed 1, as the members' records say. A doped cell is one arrangement in one shape of cell, either of which can decide the sign of a change."}], "members": [{"member": "n = 0", "r²SCAN+rVV10": 57.3, "PBEsol": 62.6, "LDA": 53.1}, {"member": "n = 1 in 16 formula units, Ti₁₄BTaO₃₂", "note": "Its own record lists a doubt.", "r²SCAN+rVV10": 51.3, "PBEsol": 56.3, "LDA": 47.2}, {"member": "n = 1 in 8 formula units, Ti₆BTaO₁₆", "note": "Its own record lists a doubt.", "r²SCAN+rVV10": 43.4, "PBEsol": 48.5, "LDA": 40.7}], "agreement": {"margin": 1.6, "all methods": {"on_each_member's_sign": {"agree": 3, "disagree": 0}, "on_each_pair's_order": {"agree": 3, "disagree": 0}}, "PBEsol against r²SCAN+rVV10": {"on_each_member's_sign": {"agree": 3, "disagree": 0}, "on_each_pair's_order": {"agree": 3, "disagree": 0}, "mean_difference": 5.13, "mean_absolute_difference_as_percent_of_the_mean_size": 10.1, "mean_absolute_difference_in_changes_between_members_as_percent_of_their_mean_size": 2.2}, "LDA against r²SCAN+rVV10": {"on_each_member's_sign": {"agree": 3, "disagree": 0}, "on_each_pair's_order": {"agree": 3, "disagree": 0}, "mean_difference": -3.67, "mean_absolute_difference_as_percent_of_the_mean_size": 7.2, "mean_absolute_difference_in_changes_between_members_as_percent_of_their_mean_size": 10.8}}}, {"quantity": "the gap, in eV", "methods_and_checks": [{"for": ["n = 0"], "about": "DFT in VASP at 0 K, in small ordered cells, from structures that the learned potential PET-MAD proposed. Each functional has its own relaxations, but for the hybrids and any G₀W₀, which are on the r²SCAN+rVV10 structures. Of the checks against measurements that bear on such cells, HSE06 passed 1 and missed none, as the members' records say."}, {"for": ["n = 1 in 16 formula units, Ti₁₄BTaO₃₂", "n = 1 in 8 formula units, Ti₆BTaO₁₆"], "about": "DFT in VASP at 0 K, in small ordered cells, from structures that the learned potential PET-MAD proposed. Each functional has its own relaxations, but for the hybrids and any G₀W₀, which are on the r²SCAN+rVV10 structures. Of the checks against measurements that bear on such cells, HSE06 passed 1 and missed none, as the members' records say. A doped cell is one arrangement in one shape of cell, either of which can decide the sign of a change."}], "members": [{"member": "n = 0", "r²SCAN+rVV10": 2.55, "PBEsol": 2.14, "LDA": 2.11, "HSE06": 3.69, "dielectric-dependent hybrid": 3.5, "G₀W₀": 3.91}, {"member": "n = 1 in 16 formula units, Ti₁₄BTaO₃₂", "note": "Its own record lists a doubt.", "r²SCAN+rVV10": 2.61, "PBEsol": 2.21, "LDA": 2.18, "HSE06": 3.76, "dielectric-dependent hybrid": 3.67}, {"member": "n = 1 in 8 formula units, Ti₆BTaO₁₆", "note": "Its own record lists a doubt.", "r²SCAN+rVV10": 2.67, "PBEsol": 2.24, "LDA": 2.24, "HSE06": 3.81, "dielectric-dependent hybrid": 3.82}], "agreement": {"margin": 0.02, "all methods": {"on_each_member's_sign": {"agree": 3, "disagree": 0}, "on_each_pair's_order": {"agree": 3, "disagree": 0}}, "PBEsol against r²SCAN+rVV10": {"on_each_member's_sign": {"agree": 3, "disagree": 0}, "on_each_pair's_order": {"agree": 3, "disagree": 0}, "mean_difference": -0.413, "mean_absolute_difference_as_percent_of_the_mean_size": 15.8, "mean_absolute_difference_in_changes_between_members_as_percent_of_their_mean_size": 25.0}, "LDA against r²SCAN+rVV10": {"on_each_member's_sign": {"agree": 3, "disagree": 0}, "on_each_pair's_order": {"agree": 3, "disagree": 0}, "mean_difference": -0.433, "mean_absolute_difference_as_percent_of_the_mean_size": 16.6, "mean_absolute_difference_in_changes_between_members_as_percent_of_their_mean_size": 8.3}, "HSE06 against r²SCAN+rVV10": {"on_each_member's_sign": {"agree": 3, "disagree": 0}, "on_each_pair's_order": {"agree": 3, "disagree": 0}, "mean_difference": 1.14, "mean_absolute_difference_as_percent_of_the_mean_size": 43.8, "mean_absolute_difference_in_changes_between_members_as_percent_of_their_mean_size": 8.3}, "dielectric-dependent hybrid against r²SCAN+rVV10": {"on_each_member's_sign": {"agree": 3, "disagree": 0}, "on_each_pair's_order": {"agree": 3, "disagree": 0}, "mean_difference": 1.05, "mean_absolute_difference_as_percent_of_the_mean_size": 40.4, "mean_absolute_difference_in_changes_between_members_as_percent_of_their_mean_size": 166.7}}}]}